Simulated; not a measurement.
{"material": "amorphous SiO₂/largely crystalline HfO₂ with an oxide layer of 50% Ce and 50% Ti", "family": "dipole layers between amorphous silica and largely crystalline hafnia", "design": {"dopant": "Ti", "codopant": "Ce", "share": 50}, "added_cations_1e14_per_cm2": {"Ce": 3.63, "Ti": 3.63}, "method": "Learned potentials made this structure. NEP89 quenched the two films, and PET-MAD relaxed them, and then, with every mass set to 25 u, melted the middle of the stack at 5000 K, held it at 3200 K for 4.5 ps, cooled it to 1400 K in 9 ps and then to 100 K, and relaxed it. r²SCAN at 500 eV (PAW, Γ point, dipole correction) then relaxed it for up to 12 steps, towards 0.12 eV/Å. Atoms tagged 0 stayed where the potentials put them, and those tagged 2 moved as one body. The undoped stacks' and crystalline oxides' values were calculated beforehand in the DFT code, with the same PAW files. A threshold shift is the vacuum step of a blank, which is the same stack with a layer of HfO₂, less this stack's.", "check_against_measurements": "This method missed its check: for six elements, differences between mean shifts were 0.32 V off, where 0.25 was allowed and predicting no change gives 0.44. That supports a large change's direction, and not its size. The other quantities are unchecked. No measured shift was compared for Ce. Measured with Ti alone, in other stacks: about +0.25 V for 1 nm of its oxide (Maeng et al., Applied Physics Letters 96, 082905, 2010).", "limits": "There is no silicon channel, gate metal or fixed charge, and the layer was put at the interface by hand. The potentials have no explicit long-range electrostatics. PET-MAD's energies favour large dipoles more than r²SCAN's do, so it probably exaggerates differences between layers. The slab's free faces can set its gap. The melt's height is fixed by an assumed volume for each oxide, which the added thickness mostly repeats.", "note": "This is one small glass. Its step scatters from glass to glass by 0.6 to 1.2 V, depending on the layer, so only the mean of many is a prediction. A state's shares are as the DFT code divides it among the atoms, and another division would give other shares.", "zero_of_the_shifts": "The blank only adds HfO₂ to HfO₂, which should shift nothing, yet its vacuum step lies 0.26 ± 0.05 V from that of the stack with no layer, for an unknown cause. So the zero of these shifts is unsure by about that much, and those from the blank were mostly more negative than the measured ones.", "threshold_shift_of_all_cells_V": {"mean": -0.348, "standard_error": 0.055, "cells": 124, "mean_from_the_stack_with_no_layer": -0.085}, "r2SCAN": {"vacuum_step_hafnia_less_silica_eV": -0.385, "slab_gap_eV": 0.969, "highest_filled_state_shares": {"O": 0.95, "Si": 0.0, "Hf": 0.05, "Ti": 0.0, "Ce": 0.0}, "lowest_empty_state_shares": {"O": 0.03, "Si": 0.0, "Hf": 0.0, "Ti": 0.0, "Ce": 0.96}, "threshold_shift_V": -1.539, "largest_force_left_eV_per_angstrom": 0.087, "dopants": {"Ce": {"effective_coordination_number": 4.6, "oxygen_bond_angstrom": 2.214, "share_of_its_oxygens_on_Si": 0.63, "share_of_its_oxygens_on_Hf": 0.37}, "Ti": {"effective_coordination_number": 4.55, "oxygen_bond_angstrom": 1.868, "share_of_its_oxygens_on_Si": 0.37, "share_of_its_oxygens_on_Hf": 0.53}}, "Si_O_Si_bridges": 39, "oxygens_on_one_Si": 18, "O_O_bonds": 0}, "structure_from_the_learned_potentials": {"cell_angstrom": [10.5, 10.5, 29.0], "elements": "O O O O O Si O Si O O O O Si O Si O Si O Si O O O O Si O Si Si Si O Si O O O Si O Si Si O Si Si O O Si O O Si O Si O O O O O O O Si Si O O O O Si O O O O O O Si O O Si O O O O Hf O Hf Hf Hf Hf O O O O O O O Hf O O O O O O Hf O Hf Hf O O O O O O Hf O O O O Hf O Hf O O O Hf O Hf O O O O Hf O O O O O Hf Hf Hf O O Hf Hf O O Hf O Hf Hf Hf O Ti Ce O Ti O O O O Ti O Ce O O Ce Ti O O O O O O Ce O", "tags": "111010001010100110011111111010010001111111010010001100111010000001000010112111222221212221211121221211112122112121212222221122122212111112112112111111111111111111111111", "positions_angstrom": [[5.255, 1.119, 10.448], [2.538, 7.388, 9.573], [9.264, 7.543, 12.899], [7.817, 4.798, 7.934], [10.135, 3.738, 12.027], [1.522, 1.25, 6.183], [5.402, 3.393, 7.677], [4.64, 0.647, 6.314], [5.217, 7.087, 13.732], [2.52, 8.545, 5.363], [3.842, 4.851, 9.649], [1.077, 5.396, 6.664], [4.877, 10.485, 9.352], [9.558, 6.74, 7.895], [8.636, 4.002, 6.778], [9.702, 0.812, 9.321], [3.997, 10.122, 13.086], [3.071, 0.876, 6.069], [10.462, 2.067, 8.536], [4.791, 2.784, 13.058], [3.713, 9.634, 14.571], [7.644, 7.008, 9.494], [3.838, 6.343, 11.658], [3.654, 3.21, 14.145], [0.118, 9.219, 11.204], [0.094, 8.443, 12.681], [9.821, 3.75, 15.51], [1.106, 8.886, 6.08], [7.558, 2.47, 12.169], [4.436, 5.568, 5.682], [0.708, 10.421, 5.62], [0.607, 3.029, 9.688], [4.964, 9.688, 5.68], [10.241, 6.297, 6.476], [1.336, 2.779, 5.577], [4.857, 7.499, 12.209], [2.914, 6.018, 10.349], [9.742, 0.959, 11.917], [8.684, 3.44, 12.818], [9.542, 10.4, 10.716], [1.553, 5.228, 10.891], [9.512, 5.129, 9.985], [2.011, 4.146, 6.21], [8.158, 9.515, 10.558], [1.316, 8.785, 7.707], [4.153, 4.334, 8.162], [7.984, 4.86, 13.078], [5.995, 3.208, 6.152], [0.04, 7.7, 5.698], [4.352, 5.691, 7.302], [9.761, 8.158, 16.809], [5.532, 0.24, 13.022], [7.597, 3.036, 6.047], [9.241, 5.176, 5.808], [3.277, 10.017, 9.445], [0.226, 4.286, 10.618], [7.06, 8.349, 10.234], [9.753, 3.099, 7.519], [6.358, 7.662, 11.571], [5.626, 4.54, 5.288], [3.855, 8.33, 7.602], [4.02, 8.399, 5.972], [4.667, 7.1, 5.236], [5.421, 1.825, 5.548], [1.115, 1.322, 7.728], [5.854, 9.164, 9.484], [2.792, 3.655, 7.563], [5.012, 0.698, 7.898], [2.661, 8.774, 8.624], [3.067, 4.83, 5.168], [10.273, 2.844, 16.75], [8.626, 5.834, 8.863], [4.056, 8.87, 12.051], [3.934, 0.588, 17.898], [2.228, 2.164, 23.831], [6.146, 5.569, 15.694], [4.083, 9.961, 19.75], [7.32, 5.929, 18.06], [7.477, 8.562, 23.404], [2.226, 5.975, 22.309], [0.477, 8.563, 23.407], [0.477, 3.311, 23.406], [7.477, 7.088, 22.016], [1.302, 8.156, 19.173], [0.476, 9.813, 21.822], [0.418, 0.369, 17.962], [0.478, 1.84, 22.016], [5.728, 7.416, 23.83], [0.478, 4.563, 21.823], [2.155, 7.108, 17.716], [9.225, 9.856, 23.777], [3.827, 8.46, 18.412], [0.439, 5.923, 17.954], [9.2, 0.531, 20.125], [9.226, 2.164, 23.83], [10.219, 2.907, 19.445], [3.978, 8.561, 23.407], [7.476, 1.839, 22.016], [5.883, 1.766, 17.776], [5.726, 5.975, 22.308], [8.586, 4.735, 15.871], [2.234, 5.666, 20.204], [5.454, 5.858, 20.1], [2.242, 0.287, 20.172], [2.226, 7.415, 23.832], [9.419, 5.851, 20.088], [5.726, 0.726, 22.306], [9.227, 7.414, 23.831], [5.718, 0.591, 20.105], [5.096, 7.803, 16.433], [3.975, 4.561, 21.825], [0.447, 9.775, 19.737], [7.476, 9.812, 21.82], [4.049, 9.522, 16.478], [3.975, 9.811, 21.823], [5.899, 0.021, 16.353], [2.224, 9.856, 23.78], [2.226, 0.726, 22.307], [0.477, 7.089, 22.017], [9.227, 0.727, 22.305], [5.727, 2.166, 23.831], [5.726, 4.607, 23.782], [8.94, 0.258, 16.187], [3.924, 5.911, 17.974], [7.477, 3.311, 23.407], [3.977, 1.839, 22.017], [2.027, 8.92, 16.632], [3.976, 7.088, 22.02], [7.474, 4.562, 21.823], [2.224, 4.606, 23.783], [5.615, 7.145, 18.536], [9.227, 5.976, 22.307], [7.464, 9.675, 19.751], [7.664, 3.024, 18.125], [2.203, 3.634, 18.602], [0.235, 9.725, 16.026], [3.94, 4.604, 19.612], [9.226, 4.605, 23.78], [9.362, 2.816, 14.209], [9.242, 1.724, 18.272], [5.727, 9.857, 23.779], [0.5, 4.678, 19.655], [9.114, 6.996, 18.387], [3.977, 3.311, 23.407], [0.457, 4.776, 15.02], [7.529, 9.638, 16.471], [7.685, 6.703, 14.087], [0.232, 9.537, 13.916], [4.572, 6.357, 15.352], [3.466, 2.482, 15.576], [7.308, 8.438, 17.983], [4.871, 3.058, 18.866], [7.536, 8.522, 15.028], [7.109, 4.373, 16.9], [2.186, 3.255, 13.387], [0.912, 1.295, 13.287], [5.747, 8.554, 19.986], [6.037, 3.036, 16.274], [1.829, 5.625, 13.744], [5.865, 1.726, 12.099], [1.208, 0.997, 15.389], [2.673, 6.604, 15.636], [2.809, 0.596, 12.603], [3.889, 4.813, 14.349], [1.366, 7.446, 12.792], [7.5, 0.494, 18.222], [2.103, 2.099, 17.245], [9.184, 8.53, 19.703]]}, "structure_after_r2SCAN": {"cell_angstrom": [10.5, 10.5, 29.0], "elements": "O O O O O Si O Si O O O O Si O Si O Si O Si O O O O Si O Si Si Si O Si O O O Si O Si Si O Si Si O O Si O O Si O Si O O O O O O O Si Si O O O O Si O O O O O O Si O O Si O O O O Hf O Hf Hf Hf Hf O O O O O O O Hf O O O O O O Hf O Hf Hf O O O O O O Hf O O O O Hf O Hf O O O Hf O Hf O O O O Hf O O O O O Hf Hf Hf O O Hf Hf O O Hf O Hf Hf Hf O Ti Ce O Ti O O O O Ti O Ce O O Ce Ti O O O O O O Ce O", "tags": "111010001010100110011111111010010001111111010010001100111010000001000010112111222221212221211121221211112122112121212222221122122212111112112112111111111111111111111111", "positions_angstrom": [[5.211, 1.171, 10.411], [2.535, 7.385, 9.552], [9.24, 7.706, 12.829], [7.817, 4.798, 7.934], [10.108, 3.727, 11.973], [1.522, 1.25, 6.183], [5.402, 3.393, 7.677], [4.64, 0.647, 6.314], [5.073, 7.214, 13.732], [2.52, 8.545, 5.363], [3.848, 4.86, 9.648], [1.077, 5.396, 6.664], [4.854, 10.499, 9.352], [9.558, 6.74, 7.895], [8.636, 4.002, 6.778], [9.638, 0.845, 9.27], [3.923, 10.26, 12.917], [3.071, 0.876, 6.069], [10.462, 2.067, 8.536], [4.792, 2.942, 13.05], [3.566, 9.816, 14.397], [7.634, 7.006, 9.501], [3.809, 6.387, 11.649], [3.66, 3.339, 14.155], [0.102, 9.289, 11.071], [0.088, 8.557, 12.563], [9.738, 3.974, 15.327], [1.106, 8.886, 6.08], [7.503, 2.582, 12.038], [4.436, 5.568, 5.682], [0.708, 10.421, 5.62], [0.634, 3.021, 9.682], [4.964, 9.688, 5.68], [10.241, 6.297, 6.476], [1.336, 2.779, 5.577], [4.798, 7.583, 12.198], [2.91, 6.028, 10.334], [9.657, 0.986, 11.865], [8.6, 3.572, 12.707], [9.481, 10.436, 10.659], [1.551, 5.235, 10.861], [9.527, 5.127, 9.96], [2.011, 4.146, 6.21], [8.11, 9.533, 10.523], [1.316, 8.785, 7.707], [4.153, 4.334, 8.162], [7.953, 5.026, 12.886], [5.995, 3.208, 6.152], [0.04, 7.7, 5.698], [4.352, 5.691, 7.302], [9.751, 8.341, 16.542], [5.478, 0.35, 12.946], [7.597, 3.036, 6.047], [9.241, 5.176, 5.808], [3.255, 10.034, 9.424], [0.238, 4.288, 10.592], [7.029, 8.353, 10.223], [9.753, 3.099, 7.519], [6.315, 7.687, 11.572], [5.626, 4.54, 5.288], [3.855, 8.33, 7.602], [4.02, 8.399, 5.972], [4.667, 7.1, 5.236], [5.421, 1.825, 5.548], [1.115, 1.322, 7.728], [5.817, 9.166, 9.477], [2.792, 3.655, 7.563], [5.012, 0.698, 7.898], [2.661, 8.774, 8.624], [3.067, 4.83, 5.168], [10.244, 3.09, 16.56], [8.626, 5.834, 8.863], [4.024, 8.959, 11.938], [3.882, 0.887, 17.743], [2.207, 2.557, 23.608], [6.17, 5.87, 15.633], [4.051, 10.281, 19.549], [7.336, 6.258, 17.927], [7.456, 8.955, 23.181], [2.205, 6.368, 22.086], [0.456, 8.956, 23.184], [0.456, 3.704, 23.183], [7.456, 7.482, 21.793], [1.242, 8.496, 18.992], [0.455, 10.206, 21.599], [0.327, 0.638, 17.733], [0.457, 2.233, 21.794], [5.707, 7.81, 23.607], [0.457, 4.956, 21.601], [2.136, 7.395, 17.606], [9.204, 10.249, 23.554], [3.792, 8.734, 18.266], [0.423, 6.223, 17.766], [9.16, 0.908, 19.912], [9.205, 2.557, 23.607], [10.379, 3.184, 19.18], [3.957, 8.954, 23.184], [7.455, 2.232, 21.793], [5.817, 2.029, 17.641], [5.705, 6.368, 22.085], [8.542, 4.98, 15.751], [2.246, 6.086, 19.9], [5.423, 6.237, 19.883], [2.208, 0.667, 19.925], [2.206, 7.808, 23.61], [9.423, 6.182, 19.882], [5.705, 1.119, 22.083], [9.206, 7.808, 23.609], [5.695, 0.95, 19.84], [5.051, 8.141, 16.256], [3.954, 4.954, 21.602], [0.416, 10.117, 19.543], [7.455, 10.205, 21.597], [3.98, 9.819, 16.288], [3.954, 10.204, 21.6], [5.807, 0.344, 16.152], [2.203, 10.25, 23.558], [2.205, 1.119, 22.084], [0.456, 7.482, 21.794], [9.206, 1.12, 22.082], [5.706, 2.559, 23.608], [5.705, 5.0, 23.56], [8.884, 0.433, 15.863], [4.017, 6.192, 17.65], [7.456, 3.704, 23.184], [3.956, 2.232, 21.794], [1.991, 9.2, 16.506], [3.956, 7.481, 21.797], [7.454, 4.955, 21.6], [2.203, 4.999, 23.56], [5.637, 7.509, 18.334], [9.206, 6.369, 22.084], [7.446, 10.03, 19.527], [7.654, 3.344, 18.062], [2.237, 4.017, 18.362], [0.185, 9.934, 15.831], [3.952, 4.952, 19.398], [9.205, 4.998, 23.557], [9.2, 2.972, 14.129], [9.21, 2.06, 18.117], [5.706, 10.25, 23.557], [0.511, 5.02, 19.459], [9.108, 7.324, 18.2], [3.956, 3.704, 23.185], [0.336, 4.979, 14.739], [7.431, 9.93, 16.211], [7.618, 6.866, 13.98], [0.288, 9.683, 13.756], [4.505, 6.531, 15.459], [3.47, 2.527, 15.541], [7.3, 8.762, 17.764], [4.864, 3.392, 18.713], [7.405, 8.734, 14.825], [7.095, 4.653, 16.845], [2.217, 3.417, 13.358], [0.888, 1.474, 13.142], [5.746, 8.921, 19.779], [6.038, 3.328, 16.171], [1.906, 5.799, 13.682], [5.804, 1.846, 12.043], [1.149, 1.234, 15.205], [2.565, 6.833, 15.531], [2.789, 0.764, 12.374], [3.874, 4.924, 14.491], [1.348, 7.544, 12.646], [7.495, 0.804, 17.953], [2.001, 2.34, 17.192], [9.158, 8.893, 19.487]]}, "run_times": ["melt and quench of 2 cells with the learned potential PET-MAD, 64 runs (168 atoms): 2,435 to 5,540 s each on 4 vCPUs (AMD EPYC, Intel Xeon).", "r²SCAN relaxation, 128 runs (168 atoms): 388 to 6,854 s each on 16 vCPUs (AMD EPYC, Intel Xeon).", "HSE06 single point, 3 runs (168 atoms): 588 to 840 s each on 16 vCPUs (AMD EPYC)."]}